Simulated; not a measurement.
{"series": "Wet etching of Si(SiH₃)(SnH₃)(OH)–SiH₃, with 3 further water molecules", "what_changes": "the etchant", "about": "These values are gathered from the members' own records, and the series may have further members that aren't given here. A pair of members is compared in the methods that have both. The methods disagree on it if two put it in opposite orders, each by more than any stated margin, and it's otherwise too close to tell if one is within that margin. Signs are counted likewise. A percentage is null where the mean size is within the margin. Agreement between methods doesn't show that they're right.", "quantities": [{"quantity": "the free-energy barrier at 25 °C, in kJ/mol, as the largest rise from the separate reactants, their complex or an intermediate", "methods_and_checks": ["Each cluster is a free molecule, whose name gives the bond that breaks after a dash, or as atoms 1 and 2 of its SMILES, and one step's rate isn't a film's etch rate. The functionals' values are def2-TZVPD single points by PySCF 2.15.1, in SMD water unless another continuum is named, on B3LYP-D4's structures, which a learned potential proposed, and with B3LYP-D4's vibrations. Any CCSD(T) is Psi4 1.11's DLPNO, with MP2's correction to the basis limit and ωB97M-V's solvation. The separate reactants are the cluster alone, and the etchant with its waters, each at 1 mol/L but for water, which is pure. Every method's barrier is along the path whose top is the lowest found by ωB97M-V, though it may start from a minimum beside that path, and every method's highest free energy is on that same path, which needn't be the lowest by the other methods. These calculations missed their check against measurements. ωB97M-V's barriers are 13 kJ/mol (17%) off on average for molecules in water, and order 49 of 53 clearly different pairs rightly, but its differences are about as far off as the measured ones are large. Against films' etch rates it's 27 kJ/mol (30%) off for Si, Ge and their compounds, and 44 (54%) too low for metals' oxides. It orders only 24 of 35 clear pairs of films rightly, and wrongly makes nitride faster than silica in dilute HF, and Ge slower than Si in H₂O₂.", {"for": ["OH⁻"], "about": "Water's own path also runs in such a bath, so a barrier above water's doesn't mean that this etchant slows the step."}, {"for": ["H₂O₂, as an oxidant", "HO₂⁻, as an oxidant", "peracetic acid, as an oxidant"], "about": "In our oxidations by peroxides, ωB97M-V is on average 14 kJ/mol (about 12% of the barrier) above CCSD(T) at 100 highest saddles whose O–O is over 1.7 Å, by up to 49, but on average level with it at 292 shorter ones. So a barrier with a long O–O is probably too high, and its choice between two mechanisms with unlike O–O lengths is unreliable."}, {"for": ["H₂O₂, as an oxidant", "HO₂⁻, as an oxidant", "peracetic acid, as an oxidant"], "about": "The products' complex is the lowest oxidised form that was found, which may lie further steps beyond the last saddle."}], "members": [{"member": "water", "note": "Direct.", "ωB97M-V": 115.9, "PBE0-D3(BJ)": 116.2, "r²SCAN-D4": 113.5, "LC-ωPBE-D3(BJ)": 129.1, "ωB97M-V in C-PCM": 128.4}, {"member": "OH⁻", "note": "Associative.", "ωB97M-V": 49.2, "PBE0-D3(BJ)": 56.9, "r²SCAN-D4": 52.8, "LC-ωPBE-D3(BJ)": 52.3, "ωB97M-V in C-PCM": 50.4}, {"member": "HF", "note": "Associative. Its record lists a doubt.", "ωB97M-V": 94.1, "PBE0-D3(BJ)": 98.2, "r²SCAN-D4": 96.5, "LC-ωPBE-D3(BJ)": 111.4, "ωB97M-V in C-PCM": 109.0}, {"member": "F⁻", "note": "Associative.", "ωB97M-V": 68.1, "PBE0-D3(BJ)": 77.9, "r²SCAN-D4": 74.5, "LC-ωPBE-D3(BJ)": 90.8, "ωB97M-V in C-PCM": 62.6}, {"member": "HF₂⁻", "note": "Associative.", "ωB97M-V": 79.9, "PBE0-D3(BJ)": 82.3, "r²SCAN-D4": 76.7, "LC-ωPBE-D3(BJ)": 100.8, "ωB97M-V in C-PCM": 75.9}, {"member": "H₂O₂, as an oxidant", "note": "Oxidation in several steps.", "ωB97M-V": 112.9, "PBE0-D3(BJ)": 96.2, "r²SCAN-D4": 58.4, "LC-ωPBE-D3(BJ)": 137.8, "ωB97M-V in C-PCM": 114.2}, {"member": "HO₂⁻, as an oxidant", "note": "Oxidation in several steps. Its record lists a doubt.", "ωB97M-V": 51.2, "PBE0-D3(BJ)": 49.8, "r²SCAN-D4": 43.4, "LC-ωPBE-D3(BJ)": 77.5, "ωB97M-V in C-PCM": 50.4}, {"member": "peracetic acid, as an oxidant", "note": "Oxidation in several steps.", "ωB97M-V": 84.7, "PBE0-D3(BJ)": 69.1, "r²SCAN-D4": 56.8, "LC-ωPBE-D3(BJ)": 106.6, "ωB97M-V in C-PCM": 93.8}], "agreement": {"margin": 4.0, "all methods": {"on_each_member's_sign": {"agree": 8, "disagree": 0}, "on_each_pair's_order": {"agree": 18, "disagree": 7, "too_close_to_tell": 3}}, "PBE0-D3(BJ) against ωB97M-V": {"on_each_member's_sign": {"agree": 8, "disagree": 0}, "on_each_pair's_order": {"agree": 23, "disagree": 2, "too_close_to_tell": 3}, "mean_difference": -1.18, "mean_absolute_difference_as_percent_of_the_mean_size": 8.8, "mean_absolute_difference_in_changes_between_members_as_percent_of_their_mean_size": 37.4}, "r²SCAN-D4 against ωB97M-V": {"on_each_member's_sign": {"agree": 8, "disagree": 0}, "on_each_pair's_order": {"agree": 18, "disagree": 5, "too_close_to_tell": 5}, "mean_difference": -10.4, "mean_absolute_difference_as_percent_of_the_mean_size": 16.5, "mean_absolute_difference_in_changes_between_members_as_percent_of_their_mean_size": 71.7}, "LC-ωPBE-D3(BJ) against ωB97M-V": {"on_each_member's_sign": {"agree": 8, "disagree": 0}, "on_each_pair's_order": {"agree": 26, "disagree": 0, "too_close_to_tell": 2}, "mean_difference": 18.8, "mean_absolute_difference_as_percent_of_the_mean_size": 22.9, "mean_absolute_difference_in_changes_between_members_as_percent_of_their_mean_size": 27.7}, "ωB97M-V in C-PCM against ωB97M-V": {"on_each_member's_sign": {"agree": 8, "disagree": 0}, "on_each_pair's_order": {"agree": 26, "disagree": 0, "too_close_to_tell": 2}, "mean_difference": 3.59, "mean_absolute_difference_as_percent_of_the_mean_size": 7.5, "mean_absolute_difference_in_changes_between_members_as_percent_of_their_mean_size": 29.7}}}, {"quantity": "the path's highest free energy above the separate reactants at 25 °C, in kJ/mol", "methods_and_checks": ["Each cluster is a free molecule, whose name gives the bond that breaks after a dash, or as atoms 1 and 2 of its SMILES, and one step's rate isn't a film's etch rate. The functionals' values are def2-TZVPD single points by PySCF 2.15.1, in SMD water unless another continuum is named, on B3LYP-D4's structures, which a learned potential proposed, and with B3LYP-D4's vibrations. Any CCSD(T) is Psi4 1.11's DLPNO, with MP2's correction to the basis limit and ωB97M-V's solvation. The separate reactants are the cluster alone, and the etchant with its waters, each at 1 mol/L but for water, which is pure. Every method's barrier is along the path whose top is the lowest found by ωB97M-V, though it may start from a minimum beside that path, and every method's highest free energy is on that same path, which needn't be the lowest by the other methods. These calculations missed their check against measurements. ωB97M-V's barriers are 13 kJ/mol (17%) off on average for molecules in water, and order 49 of 53 clearly different pairs rightly, but its differences are about as far off as the measured ones are large. Against films' etch rates it's 27 kJ/mol (30%) off for Si, Ge and their compounds, and 44 (54%) too low for metals' oxides. It orders only 24 of 35 clear pairs of films rightly, and wrongly makes nitride faster than silica in dilute HF, and Ge slower than Si in H₂O₂.", {"for": ["OH⁻"], "about": "Water's own path also runs in such a bath, so a barrier above water's doesn't mean that this etchant slows the step."}, {"for": ["H₂O₂, as an oxidant", "HO₂⁻, as an oxidant", "peracetic acid, as an oxidant"], "about": "In our oxidations by peroxides, ωB97M-V is on average 14 kJ/mol (about 12% of the barrier) above CCSD(T) at 100 highest saddles whose O–O is over 1.7 Å, by up to 49, but on average level with it at 292 shorter ones. So a barrier with a long O–O is probably too high, and its choice between two mechanisms with unlike O–O lengths is unreliable."}, {"for": ["H₂O₂, as an oxidant", "HO₂⁻, as an oxidant", "peracetic acid, as an oxidant"], "about": "The products' complex is the lowest oxidised form that was found, which may lie further steps beyond the last saddle."}], "members": [{"member": "water", "ωB97M-V": 115.9, "PBE0-D3(BJ)": 116.2, "r²SCAN-D4": 113.5, "LC-ωPBE-D3(BJ)": 129.1, "ωB97M-V in C-PCM": 128.4}, {"member": "OH⁻", "ωB97M-V": 31.1, "PBE0-D3(BJ)": 36.5, "r²SCAN-D4": 29.0, "LC-ωPBE-D3(BJ)": 38.7, "ωB97M-V in C-PCM": 29.0}, {"member": "HF", "ωB97M-V": 94.1, "PBE0-D3(BJ)": 98.2, "r²SCAN-D4": 96.5, "LC-ωPBE-D3(BJ)": 111.4, "ωB97M-V in C-PCM": 109.0}, {"member": "F⁻", "ωB97M-V": 68.1, "PBE0-D3(BJ)": 77.9, "r²SCAN-D4": 74.5, "LC-ωPBE-D3(BJ)": 90.8, "ωB97M-V in C-PCM": 62.6}, {"member": "HF₂⁻", "ωB97M-V": 79.9, "PBE0-D3(BJ)": 82.3, "r²SCAN-D4": 76.7, "LC-ωPBE-D3(BJ)": 100.8, "ωB97M-V in C-PCM": 75.9}, {"member": "H₂O₂, as an oxidant", "ωB97M-V": 112.9, "PBE0-D3(BJ)": 96.2, "r²SCAN-D4": 58.4, "LC-ωPBE-D3(BJ)": 137.8, "ωB97M-V in C-PCM": 114.2}, {"member": "HO₂⁻, as an oxidant", "ωB97M-V": 48.9, "PBE0-D3(BJ)": 42.6, "r²SCAN-D4": 33.3, "LC-ωPBE-D3(BJ)": 77.4, "ωB97M-V in C-PCM": 42.2}, {"member": "peracetic acid, as an oxidant", "ωB97M-V": 84.7, "PBE0-D3(BJ)": 69.1, "r²SCAN-D4": 56.8, "LC-ωPBE-D3(BJ)": 106.6, "ωB97M-V in C-PCM": 93.8}], "agreement": {"margin": 4.0, "all methods": {"on_each_member's_sign": {"agree": 8, "disagree": 0}, "on_each_pair's_order": {"agree": 20, "disagree": 6, "too_close_to_tell": 2}}, "PBE0-D3(BJ) against ωB97M-V": {"on_each_member's_sign": {"agree": 8, "disagree": 0}, "on_each_pair's_order": {"agree": 24, "disagree": 2, "too_close_to_tell": 2}, "mean_difference": -2.08, "mean_absolute_difference_as_percent_of_the_mean_size": 9.5, "mean_absolute_difference_in_changes_between_members_as_percent_of_their_mean_size": 32.5}, "r²SCAN-D4 against ωB97M-V": {"on_each_member's_sign": {"agree": 8, "disagree": 0}, "on_each_pair's_order": {"agree": 20, "disagree": 5, "too_close_to_tell": 3}, "mean_difference": -12.1, "mean_absolute_difference_as_percent_of_the_mean_size": 18.0, "mean_absolute_difference_in_changes_between_members_as_percent_of_their_mean_size": 62.1}, "LC-ωPBE-D3(BJ) against ωB97M-V": {"on_each_member's_sign": {"agree": 8, "disagree": 0}, "on_each_pair's_order": {"agree": 27, "disagree": 0, "too_close_to_tell": 1}, "mean_difference": 19.6, "mean_absolute_difference_as_percent_of_the_mean_size": 24.7, "mean_absolute_difference_in_changes_between_members_as_percent_of_their_mean_size": 22.3}, "ωB97M-V in C-PCM against ωB97M-V": {"on_each_member's_sign": {"agree": 8, "disagree": 0}, "on_each_pair's_order": {"agree": 27, "disagree": 0, "too_close_to_tell": 1}, "mean_difference": 2.44, "mean_absolute_difference_as_percent_of_the_mean_size": 8.8, "mean_absolute_difference_in_changes_between_members_as_percent_of_their_mean_size": 28.5}}}, {"quantity": "the free energy of the whole reaction with the neutral reagent, between separate molecules with no explicit water at 25 °C, in kJ/mol", "methods_and_checks": ["Each cluster is a free molecule, whose name gives the bond that breaks after a dash, or as atoms 1 and 2 of its SMILES, and one step's rate isn't a film's etch rate. The functionals' values are def2-TZVPD single points by PySCF 2.15.1, in SMD water unless another continuum is named, on B3LYP-D4's structures, which a learned potential proposed, and with B3LYP-D4's vibrations. Any CCSD(T) is Psi4 1.11's DLPNO, with MP2's correction to the basis limit and ωB97M-V's solvation. The separate reactants are the cluster alone, and the etchant with its waters, each at 1 mol/L but for water, which is pure.", "Against eight measured equilibria, ωB97M-V's net reactions are 28 kJ/mol (109%) too favourable for the four in which HF replaces a borate's OH, and 6 (47%) off on average for the rest.", {"for": ["HF"], "about": "Against the NBS tables (Wagman et al., J. Phys. Chem. Ref. Data 11, Suppl. 2, 1982), ωB97M-V in SMD hydrates a lone HF 14 kJ/mol (43%) too weakly, and a water 4 kJ/mol (16%) too strongly, which by itself makes the side with HF too high."}], "members": [{"member": "water", "ωB97M-V": -98.1, "PBE0-D3(BJ)": -75.1, "r²SCAN-D4": -89.5, "LC-ωPBE-D3(BJ)": -83.1, "CCSD(T)": -90.7, "ωB97M-V in C-PCM": -102.5}, {"member": "HF", "ωB97M-V": -132.0, "PBE0-D3(BJ)": -106.6, "r²SCAN-D4": -124.4, "LC-ωPBE-D3(BJ)": -115.4, "CCSD(T)": -123.6, "ωB97M-V in C-PCM": -132.3}, {"member": "H₂O₂, as an oxidant", "ωB97M-V": -515.0, "PBE0-D3(BJ)": -486.8, "r²SCAN-D4": -501.0, "LC-ωPBE-D3(BJ)": -503.5, "CCSD(T)": -522.5, "ωB97M-V in C-PCM": -517.2}, {"member": "peracetic acid, as an oxidant", "ωB97M-V": -518.4, "PBE0-D3(BJ)": -487.8, "r²SCAN-D4": -494.9, "LC-ωPBE-D3(BJ)": -507.9, "CCSD(T)": -523.1, "ωB97M-V in C-PCM": -518.7}], "agreement": {"margin": 4.0, "all methods": {"on_each_member's_sign": {"agree": 4, "disagree": 0}, "on_each_pair's_order": {"agree": 5, "disagree": 1}}, "PBE0-D3(BJ) against ωB97M-V": {"on_each_member's_sign": {"agree": 4, "disagree": 0}, "on_each_pair's_order": {"agree": 5, "disagree": 0, "too_close_to_tell": 1}, "mean_difference": 26.8, "mean_absolute_difference_as_percent_of_the_mean_size": 8.5, "mean_absolute_difference_in_changes_between_members_as_percent_of_their_mean_size": 1.6}, "r²SCAN-D4 against ωB97M-V": {"on_each_member's_sign": {"agree": 4, "disagree": 0}, "on_each_pair's_order": {"agree": 5, "disagree": 0, "too_close_to_tell": 1}, "mean_difference": 13.4, "mean_absolute_difference_as_percent_of_the_mean_size": 4.3, "mean_absolute_difference_in_changes_between_members_as_percent_of_their_mean_size": 3.2}, "LC-ωPBE-D3(BJ) against ωB97M-V": {"on_each_member's_sign": {"agree": 4, "disagree": 0}, "on_each_pair's_order": {"agree": 5, "disagree": 0, "too_close_to_tell": 1}, "mean_difference": 13.4, "mean_absolute_difference_as_percent_of_the_mean_size": 4.2, "mean_absolute_difference_in_changes_between_members_as_percent_of_their_mean_size": 1.3}, "CCSD(T) against ωB97M-V": {"on_each_member's_sign": {"agree": 4, "disagree": 0}, "on_each_pair's_order": {"agree": 5, "disagree": 0, "too_close_to_tell": 1}, "mean_difference": 0.9, "mean_absolute_difference_as_percent_of_the_mean_size": 2.2, "mean_absolute_difference_in_changes_between_members_as_percent_of_their_mean_size": 3.6}, "ωB97M-V in C-PCM against ωB97M-V": {"on_each_member's_sign": {"agree": 4, "disagree": 0}, "on_each_pair's_order": {"agree": 5, "disagree": 0, "too_close_to_tell": 1}, "mean_difference": -1.8, "mean_absolute_difference_as_percent_of_the_mean_size": 0.6, "mean_absolute_difference_in_changes_between_members_as_percent_of_their_mean_size": 0.9}}}]}